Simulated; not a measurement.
{"formula": "SrPdPtO6", "space_group": "P312", "property": "relaxed structure and formation energy", "method": {"name": "r²SCAN", "program": "our DFT code", "known_error": "On oxides and halides in our tests, it missed measured formation enthalpies by 0.07 eV per atom and volumes by 1% on average. Its competing phases and elements may have used any of our builds. Put on one zero, their energies agreed within 0.13 meV per atom in nine of ten, but about one magnetic run in fifty ended in another state."}, "notes": ["A learned potential took the relaxation's first steps, and DFT finished it. No distortion of lower symmetry was looked for, except any that an order of spins or orbitals brings, so the crystal may be unstable against one.", "The values with spin–orbit coupling rest on a further run, with no atom moved and the spins started along c. All the others leave it out. In our tests on six compounds, our DFT code and VASP differed by 0.01 eV per atom on average in the coupling's effect on the formation energy.", "The hull is built from a list of measured and predicted phases of these elements, in the same method. Most of those were relaxed by a learned potential and then loosely by DFT, which in a few left the potential's cell as it was.", "In our tests the cohesive energies of 22 transition metals missed by 0.4 eV per atom on average, and a compound carries its elements' errors in proportion.", "The formation energy is relative to fcc Sr (ferromagnetic in r²SCAN, unlike the real metal; the moments lower that metal by about 8 meV per Sr atom), fcc Pd (ferromagnetic in r²SCAN, unlike the real metal; the moments lower that metal by about 10 meV per Pd atom), fcc Pt and O₂ molecules.", "Our list of phases has no other structure of this formula, so none was compared.", "Its gap is called direct or indirect in the zone of the magnetic cell, which is twice as large as the crystal's primitive cell and folds its bands.", "With spin–orbit coupling a gap in r²SCAN is usually too narrow, so it needn't be nearer the real one than the gap without.", "The magnetic orders were compared without spin–orbit coupling, which is strong on Pt, and can change which is lowest.", "r²SCAN can choose the wrong magnetic order, or give one to a crystal that really has none."], "caution": "Some of these results are doubtful; see the notes after them.", "values": {"formation_energy_eV_per_atom": -1.061, "energy_above_hull_meV_per_atom": 82, "cohesive_energy_eV_per_atom": 4.24, "band_gap_eV": 0.18, "gap_is_direct": false, "least_direct_gap_eV": 0.25, "density_g_per_cm3": 6.39, "volume_Å3_per_atom": 14.0, "magnetic_order": "antiferromagnetic", "kind_of_order_is_decided_in_this_method": true, "net_moment_μB_per_formula_unit": 0.0, "formation_energy_with_spin_orbit_eV_per_atom": -1.077, "band_gap_with_spin_orbit_eV": 0.0, "dimensions_of_bonding": 3, "is_polar": false, "nearest_neighbours_Å": {"Pt–O": 1.96, "Pd–O": 1.98, "Sr–O": 2.52}, "neighbours": {"Sr": "6 O at 2.52 Å [SrO₆ octahedron, angles 84 to 97°]", "Pd": "6 O at 1.98 Å [PdO₆ octahedron, angles 80 to 95°]", "Pt": "6 O at 1.96 Å [PtO₆ octahedron, angles 81 to 95°]", "O": "1 Pt at 1.96 Å, 1 Pd at 1.98 Å (Pt–O–Pd 100°) and 1 Sr at 2.52 Å"}, "shortest_distances_of_other_pairs_Å": {"Pd–Pt": 3.0}, "lowest_mixture_of_other_formulas": [{"formula": "Sr2Pd3O8", "space_group": "C2/m", "share_of_atoms": 0.481, "formation_energy_eV_per_atom": -1.389, "structure_is_from": "Alexandria"}, {"formula": "Sr2Pt7O18", "space_group": "P-1", "share_of_atoms": 0.375, "formation_energy_eV_per_atom": -1.017, "structure_is_by_analogy": true}, {"formula": "O2", "space_group": "C2/m", "share_of_atoms": 0.079, "formation_energy_eV_per_atom": -0.028, "structure_is_from": "the Materials Project"}, {"formula": "Sr2Pt3O9", "space_group": "I23", "share_of_atoms": 0.065, "formation_energy_eV_per_atom": -1.404, "structure_is_by_analogy": true}], "energy_above_that_mixture_meV_per_atom": 82}, "structure": {"cell": {"a": 5.203, "c": 5.373}, "sites": [["Sr", "1a", 0, 0, 0], ["Pd", "1d", "1/3", "2/3", 0.5], ["Pt", "1f", "2/3", "1/3", 0.5], ["O", "6l", 0.3747, 0.0034, 0.7018]], "relaxed_in": "r²SCAN", "before_relaxation": {"source": "a calculated one from the Alexandria database", "space_group": "P312", "cell": {"a": 5.291, "c": 5.401}, "sites": [["Sr", "1a", 0, 0, 0], ["Pd", "1d", "1/3", "2/3", 0.5], ["Pt", "1f", "2/3", "1/3", 0.5], ["O", "6l", 0.3728, 0.004, 0.7029]]}}, "notes_on_the_results": {"notes": ["Through its 6 O, Sr shares corners with 6 Pd and 6 Pt. Through its 6 O, Pd shares edges with 3 Pt, and corners with 6 Sr. Through its 6 O, Pt shares edges with 3 Pd, and corners with 6 Sr.", "With spin–orbit coupling it has no gap, as the valence and conduction bands overlap by at least 0.07 eV.", "Without a U, the gap in r²SCAN of a compound with moments on an open d shell can be several times too narrow."]}, "run_times": {"relaxation_and_ground_state": ["The learned potential PET-MAD, first guess at the structure, which DFT may not use (9 atoms): 15 s on 4 vCPUs (AMD EPYC).", "Our DFT code, r²SCAN single point, 13 runs: from 8 s (9 atoms, 150 k-points, light settings) to 17 s (9 atoms, 5×5×5 k-mesh, spin-polarised, light settings) on 4 vCPUs (AMD EPYC), summing to 2.9 min.", "Our DFT code, r²SCAN single point, 9 runs (spin-polarised): from 9 s (18 atoms, 96 k-points, light settings) to 30 s (36 atoms, 48 k-points, light settings) on 16 vCPUs, summing to 2.4 min.", "Our DFT code, r²SCAN relaxation, 3 runs (9 atoms, spin-polarised): from 13 s (7×7×7 k-mesh, 6 steps) to 26 s (720 k-points, 2 steps) on 16 vCPUs (AMD EPYC), summing to 65 s.", "Our DFT code, r²SCAN single point with band energies, 2 runs (18 atoms, 500 k-points, spin-polarised): 27 s (bands at 31 k-points) and 35 s (bands at 69 k-points) on 16 vCPUs (AMD EPYC).", "Our DFT code, r²SCAN single point with band energies (18 atoms, 75 k-points, bands at 10 k-points, spin-polarised): 22 s on 4 vCPUs (AMD EPYC).", "Our DFT code, r²SCAN+SOC single point with band energies (18 atoms, 75 k-points, bands at 10 k-points): 17 s on 16 vCPUs (AMD EPYC).", "Together these used 91 vCPU-minutes."]}}